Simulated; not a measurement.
{"formula": "La5Sn2Sb2", "space_group": "Cmce", "property": "plasma frequency and Fermi velocity", "method": {"name": "r²SCAN+rVV10", "program": "The DFT code and BoltzTraP2 26.3.1", "known_error": "In our tests on 28 metals, its plasma frequencies missed the measured ones by 13% in the median and were mostly too high, most of all in the magnets Fe and FeSn, at 1.7 and 2.6 times the measured."}, "notes": ["BoltzTraP2 interpolated the bands from 453 irreducible k-points. The sums over the Fermi surface are at 300 K, without spin–orbit coupling. The plasma frequency is Drude's, unscreened. All electrons are taken to have one mean free path λ, which isn't calculated. Correlations that make electrons heavier are left out.", "These are the figures of the magnetic order that is given, and can change much with that order."], "caution": "The crystal's structure or ground state is in some doubt; see the notes after the results.", "structure": {"cell": {"a": 16.19, "b": 8.531, "c": 8.594}, "sites": [["La", "4a", 0, 0, 0], ["La", "16g", 0.1374, 0.1735, 0.3308], ["Sn", "8f", 0, 0.127, 0.6274], ["Sb", "8d", 0.2036, 0, 0]], "relaxed_in": "r²SCAN+rVV10", "starting_structure": "a calculated one from the Alexandria database"}, "values": {"plasma_frequency_eV": 1.61, "rms_fermi_velocity_1e5_m_per_s": 2.15, "resistivity_times_mean_free_path_1e-16_ohm_m2": 44.0, "lowest_plasma_frequency_eV": 1.31, "highest_plasma_frequency_eV": 1.81, "resistivity_times_mean_free_path_along_best_axis_1e-16_ohm_m2": 36.6, "resistivity_times_mean_free_path_along_worst_axis_1e-16_ohm_m2": 61.5, "spin_polarisation_of_current_percent": 34}, "ground_state": {"method": "r²SCAN+rVV10", "program": "dft", "energy_above_hull_meV_per_atom": 0, "magnetic_order": "ferromagnetic"}, "notes_on_the_results": {"notes": ["The plasma frequency is 1.81 eV along b, 1.69 along c and 1.31 along a, with a root mean square of 1.61.", "The resistivity times λ is 36.6 × 10⁻¹⁶ Ω m² along b, 40.6 along c and 61.5 along a, with a harmonic mean of 44.0.", "The mean plasma frequency is 1.32 eV for the majority spin and 0.93 eV for the minority spin, which add in squares. In these sums the two spins have 0.48 and 0.23 states per eV and atom, with root-mean-square velocities of 2.13 and 2.18 × 10⁵ m/s. With one relaxation time, the current's spin polarisation is 34%, in favour of the majority spin.", "The remaining notes are on the crystal's structure and ground state.", "DFT often gives a metal weak moments that the real one lacks, so this one's may not be real."]}, "run_times": {"this_property": ["r²SCAN+rVV10 single point with band energies, 7 runs (18 atoms, 144 k-points, spin-polarised): from 86 s (bands at 36 k-points) to 3.8 min (bands at 320 k-points) on 16 vCPUs (AMD EPYC), summing to 18 min.", "BoltzTraP2, band interpolation and Boltzmann transport, 4 runs (18 atoms, 17 bands): from 3 s (72 irreducible k-points) to 6 s (453 irreducible k-points) on 4 vCPUs (AMD EPYC), summing to 16 s.", "Together these used 4.7 vCPU-hours."]}}